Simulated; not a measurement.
{"formula": "AgTa4S8", "space_group": "Pm", "property": "relaxed structure and formation energy", "method": {"name": "r²SCAN+rVV10", "program": "dft", "known_error": "On layered crystals in our tests, it missed measured formation enthalpies by 0.08 eV per atom and volumes by 1.9% on average. Its competing phases and elements may have used any of our builds. Put on one zero, their energies agreed within 0.13 meV per atom in nine of ten, but about one magnetic run in fifty ended in another state."}, "notes": ["A learned potential took the relaxation's first steps, and DFT finished it. No distortion of lower symmetry was looked for, except any that an order of spins or orbitals brings, so the crystal may be unstable against one.", "The values with spin–orbit coupling rest on a further run, with no atom moved. All the others leave it out.", "The hull is built from a list of measured and predicted phases of these elements, in the same method. Most of those were relaxed by a learned potential and then loosely by DFT, which in a few left the potential's cell as it was.", "In our tests the cohesive energies of 22 transition metals missed by 0.4 eV per atom on average, and a compound carries its elements' errors in proportion.", "The states at the Fermi level are averaged over about 0.1 eV.", "A label such as Ta1 counts that element's sites, in the structure's order.", "The formation energy is relative to fcc Ag, bcc Ta and orthorhombic S₈.", "The relaxed crystal is itself among the listed phases, one from the Materials Project."], "structure": {"cell": {"a": 5.783, "b": 3.341, "c": 13.297, "beta": 98.13}, "sites": [["Ag", "1a", 0, 0, 0], ["Ta", "1a", 0.0888, 0, 0.2492], ["Ta", "1a", 0.2391, 0, 0.7053], ["Ta", "1b", 0.5671, 0.5, 0.2495], ["Ta", "1b", 0.7098, 0.5, 0.7042], ["S", "1a", 0.3805, 0, 0.1279], ["S", "1a", 0.4508, 0, 0.3677], ["S", "1a", 0.8591, 0, 0.5924], ["S", "1a", 0.9303, 0, 0.8192], ["S", "1b", 0.3494, 0.5, 0.5859], ["S", "1b", 0.4296, 0.5, 0.827], ["S", "1b", 0.8663, 0.5, 0.1327], ["S", "1b", 0.9458, 0.5, 0.3628]], "relaxed_in": "r²SCAN+rVV10", "before_relaxation": {"source": "a calculated one from the Materials Project", "space_group": "Pm", "cell": {"a": 5.812, "b": 3.353, "c": 13.564, "beta": 98.11}, "sites": [["Ag", "1a", 0, 0, 0], ["Ta", "1a", 0.0902, 0, 0.2473], ["Ta", "1a", 0.2443, 0, 0.7085], ["Ta", "1b", 0.5676, 0.5, 0.2474], ["Ta", "1b", 0.7159, 0.5, 0.708], ["S", "1a", 0.3805, 0, 0.1284], ["S", "1a", 0.4511, 0, 0.3633], ["S", "1a", 0.8655, 0, 0.5985], ["S", "1a", 0.9362, 0, 0.8213], ["S", "1b", 0.3565, 0.5, 0.5916], ["S", "1b", 0.4349, 0.5, 0.8273], ["S", "1b", 0.8682, 0.5, 0.1329], ["S", "1b", 0.9455, 0.5, 0.3582]]}}, "values": {"formation_energy_eV_per_atom": -1.124, "energy_above_hull_meV_per_atom": 7, "cohesive_energy_eV_per_atom": 5.83, "band_gap_eV": 0.0, "states_at_fermi_level_per_eV_per_atom": 0.37, "unenhanced_sommerfeld_coefficient_mJ_per_K2_per_mol_of_atoms": 0.88, "density_g_per_cm3": 7.11, "volume_Å3_per_atom": 19.56, "magnetic_order": "none", "formation_energy_with_spin_orbit_eV_per_atom": -1.119, "band_gap_with_spin_orbit_eV": 0.0, "states_at_fermi_level_with_spin_orbit_per_eV_per_atom": 0.36, "dimensions_of_bonding": 2, "is_polar": true, "nearest_neighbours_Å": {"Ag–S": 2.38, "Ta–S": 2.43}, "neighbours": {"Ag": "4 S (1 at 2.38, 1 at 2.58 and 2 at 2.62 Å) [AgS₄, with angles of 79, 82, 131 and 132°]", "Ta1": "6 S at 2.44 to 2.51 Å, 6 Ta (2 at 3.23, 2 at 3.34 and 2 at 3.45 Å) and 1 Ag at 3.28 Å [TaS₆ trigonal prism]", "Ta2 and Ta4": "6 S at 2.43 to 2.50 Å and 4 Ta at 3.20 to 3.34 Å [TaS₆ trigonal prism]", "Ta3": "6 S (2 at 2.45, 2 at 2.47 and 2 at 2.48 Å) and 6 Ta (2 at 3.23, 2 at 3.34 and 2 at 3.45 Å) [TaS₆ trigonal prism]", "S1 and S4": "3 Ta at 2.47 to 2.50 Å and 1 Ag at 2.38 to 2.58 Å", "S2 and S5": "3 Ta at 2.43 to 2.45 Å", "S3, S6 and S8": "3 Ta at 2.46 to 2.48 Å", "S7": "3 Ta (1 at 2.48 and 2 at 2.51 Å) and 2 Ag at 2.62 Å"}, "shortest_distances_of_other_pairs_Å": {"Ag–Ag": 3.34}, "lowest_mixture_of_other_formulas": [{"formula": "AgTa3S6", "space_group": "P6_3/mcm", "share_of_atoms": 0.769, "formation_energy_eV_per_atom": -1.094, "structure_is_by_analogy": true}, {"formula": "TaS2", "space_group": "P6_3/mmc", "share_of_atoms": 0.231, "formation_energy_eV_per_atom": -1.209, "structure_is_from": "the Materials Project"}], "energy_above_that_mixture_meV_per_atom": -3}, "notes_on_the_results": {"notes": ["Through its 4 S, Ag shares a face with 1 Ta, and corners with 2 Ag (Ag–S–Ag 79°) and 9 Ta. Through its 6 S, each Ta shares a face with 0 to 1 Ag, edges with 6 Ta, and corners with 1 to 4 Ag.", "The strongest bonds, judged by their lengths, form layers, and the shortest contact between those is S–S at 3.47 Å.", "The crystal lies 7 meV per atom above another structure of this formula, one built by analogy with a form of MnTa₄S₈, in space group P6_3/mmc. That structure has a formation energy of −1.131 eV per atom and 19.4 Å³ per atom, and is listed with 26 atoms in its primitive cell. On its own mesh of k-points, that structure's gap is zero in r²SCAN+rVV10.", "No lower state came from starting with parallel or opposed spins. The first, coarse run had moments, which died in the relaxation."]}, "run_times": {"relaxation_and_ground_state": ["r²SCAN+rVV10 single point (13 atoms, 40 k-points, spin-polarised): 43 s on 4 vCPUs (AMD EPYC).", "r²SCAN+rVV10 single point, 13 runs (light settings): from 8 s (13 atoms, 140 k-points) to 44 s (26 atoms, 72 k-points, spin-polarised) on 16 vCPUs (AMD EPYC), summing to 3.6 min.", "r²SCAN+rVV10 relaxation, 3 runs (13 atoms): from 20 s (336 k-points, 5 steps) to 56 s (140 k-points, spin-polarised, 10 steps) on 16 vCPUs (AMD EPYC), summing to 2.0 min.", "r²SCAN+rVV10 single point with band energies (13 atoms, 168 k-points, bands at 232 k-points): 30 s on 16 vCPUs (AMD EPYC).", "r²SCAN+rVV10 single point with density of states (13 atoms, 90 k-points, 720-point k-mesh for the density of states): 16 s on 16 vCPUs (AMD EPYC).", "r²SCAN+rVV10+SOC single point with density of states (13 atoms, 90 k-points, 720-point k-mesh for the density of states): 77 s on 16 vCPUs (AMD EPYC).", "Together these used 2.1 vCPU-hours."]}}